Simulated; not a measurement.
{"formula": "GeSe", "space_group": "P6_3mc", "property": "piezoelectric response", "method": {"name": "r²SCAN+rVV10, from the Berry phases and stresses of strained cells, the Born charges and the vibrations at Γ, at 0 K, with the response to a field in r²SCAN", "program": "dft", "known_error": "In our tests of r²SCAN on three crystals like wurtzite, d₃₃ was 2 to 20% from the measured one, and a soft crystal's coefficients, or those whose electrons' and atoms' parts largely cancel, can be much further off."}, "caution": "Some of these results are doubtful; see the notes after them.", "structure": {"cell": {"a": 3.753, "c": 15.551}, "sites": [["Ge", "2a", 0, 0, 0], ["Ge", "2b", "1/3", "2/3", 0.1247], ["Se", "2b", "1/3", "2/3", 0.414], ["Se", "2b", "1/3", "2/3", 0.7108]], "relaxed_in": "r²SCAN+rVV10", "starting_structure": "a calculated one from the Open Quantum Materials Database"}, "values": {"largest_longitudinal_e_C_per_m2": null, "largest_longitudinal_d_pC_per_N": null, "largest_shear_d_pC_per_N": null, "size_of_hydrostatic_d_pC_per_N": null, "largest_longitudinal_g_mV_m_per_N": null, "largest_thickness_coupling_k2_percent": null, "largest_shear_thickness_coupling_k2_percent": null, "largest_clamped_film_e31f_C_per_m2": null, "largest_harvesting_figure_GPa": null, "e_C_per_m2": null, "d_pC_per_N": null}, "ground_state": {"method": "r²SCAN+rVV10", "program": "dft", "energy_above_hull_meV_per_atom": 0, "magnetic_order": "none"}, "notes_on_the_results": {"notes": ["Those differ slightly, which adds to the error of any difference between the runs, and can by itself fail a check.", "No reliable coefficients were found. A strained cell's Berry phase couldn't be found, as happens where a gap nearly closes.", "Its numbers would have been too unsure to count in any case. In r²SCAN+rVV10 the gap is only 0.08 eV, under our limit of 0.1 eV, below which the response to a field may not be converged.", "The remaining notes are on the crystal's structure and ground state.", "In r²SCAN+rVV10, a gap as narrow as this crystal's is often half the real one, or less."]}, "run_times": {"this_property": ["r²SCAN+rVV10 finite-difference Γ-point phonons with their ground state (8 atoms, 300 k-points): 47 s on 16 vCPUs (AMD EPYC).", "r²SCAN DFPT permittivity and Born charges with their ground state (8 atoms, 300 k-points, further k-points of its own for the field's response): 61 s on 16 vCPUs (AMD EPYC).", "r²SCAN+rVV10 single point with Berry-phase polarisation, 2 runs (8 atoms, 432 k-points): 1.8 to 1.9 min each on 4 vCPUs (Intel Xeon).", "r²SCAN+rVV10 single point with Berry-phase polarisation (8 atoms, 432 k-points): 68 s on 16 vCPUs (AMD EPYC).", "r²SCAN+rVV10 single point with Berry-phase polarisation (8 atoms, 432 k-points): 15 s on 4 vCPUs (AMD EPYC).", "r²SCAN+rVV10 single point with Berry-phase polarisation, stopped by an error, 2 runs (8 atoms, 432 k-points): 31 to 43 s each on 16 vCPUs (AMD EPYC).", "Together these used 82 vCPU-minutes."]}}